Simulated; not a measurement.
{"material": "amorphous Al₅₉B₃₆Si₅ oxide", "family": "silicate glasses and oxynitrides", "design": {"base": "Al", "second": "Si", "second_percent": 5, "third": "B", "third_percent": 36, "fourth": null, "fourth_percent": 0, "nitrogen": 0}, "nominal_atomic_percent": {"Al": 23.37, "B": 14.26, "O": 60.4, "Si": 1.98}, "method": "One cell of this glass, which learned potentials quenched from the melt and DFT then relaxed. One cell's values scatter about the glass's. Springs kept the hot anions from pairing. So fast a quench leaves more disorder than a real glass has, and the composition may really crystallise or unmix. VASP then calculated the cells in r²SCAN+rVV10 at one k-point, without spin. A cell counts as relaxed if no force is over 0.15 eV/Å. A learned potential proposes how the ions follow a strain or a field, and directions in which it slides are pinned. That can leave one cell's modulus a fifth too high. The moduli are Voigt's averages, an upper bound. Neighbours are counted within 1.32 times the cation's usual distance to its three nearest anions, and their means are over the cations. The mean bond length averages each kind of bond's median. The formation energy is from the elements' crystals and molecules, whose runs had their own cutoff and k-meshes, with no correction. The electrons' responses are plain r²SCAN's. The spectrum is of independent electrons on a finer mesh, with the empty bands raised by HSE06's shift. Tauc's line is fitted where α is 30,000 to 200,000 per cm, and no gap is given where it ends well below the cells' lowest transitions. The index is at 633 nm, from ε∞ in a finite field, with that spectrum's dispersion.", "check_against_measurements": {"summary": "Against measurements on dense films and bulk glasses of oxides and oxynitrides, this method's mean error, and its root-mean-square error in a change, were: density 1% low and 5% (45 cases); Young's modulus 18% low and 21% (29 cases); index 1% high and 3% (34 cases); dielectric constant κ 3% low and 37% (76 cases); Tauc gap 13% low and 23% (31 cases, and 1 with no value). Over amorphous materials of all sorts, they were 1% high and 2% for 50 bond lengths, and 1% high and 13% for 53 coordination numbers. No formation energy or thermal conductivity was compared.", "properties": {"density": {"bar": "met", "least_change_taken_as_resolved": "12%"}, "Young's modulus": {"bar": "missed, with an error in a change of 21% (23% among films), against a bar of 11% and 64% for predicting no change", "least_change_taken_as_resolved": "26%"}, "refractive index": {"bar": "missed, with an error in a change of 4.1% among films, against a bar of 3.5% and 19% for predicting no change", "least_change_taken_as_resolved": "7%"}, "dielectric constant κ": {"bar": "missed, with an error in a change of 37% (45% among films), against a bar of 15% and 90% for predicting no change", "least_change_taken_as_resolved": "57%"}, "Tauc gap": {"bar": "missed, with an error in a change of 23%, against a bar of 9% and 39% for predicting no change", "least_change_taken_as_resolved": "26%"}, "mean bond length": {"bar": "missed, with an error in a change of 2.7% among films, against a bar of 2% and 22% for predicting no change", "least_change_taken_as_resolved": "4%"}, "mean coordination number": {"bar": "missed, with an error in a change of 13% (15% among films), against a bar of 10% and 69% for predicting no change", "least_change_taken_as_resolved": "17%"}}}, "atoms_in_the_cell": {"Al": 24, "B": 14, "O": 61, "Si": 2}, "density_g_per_cm3": 2.913, "youngs_modulus_gpa": 131.836, "mean_coordination": 4.175, "mean_bond_length_angstrom": 1.698, "formation_energy_ev_per_atom": -2.95, "static_dielectric_constant": 6.995, "refractive_index": 1.638, "tauc_gap_ev": 6.41, "bulk_modulus_gpa": 91.189, "shear_modulus_gpa": 52.356, "electronic_dielectric_constant": 2.65, "hse06_gap_between_levels_at_gamma_ev": 6.285, "failures": [], "structure_from_the_learned_potential": {"cubic_cell_side_angstrom": 10.164, "positions_angstrom": {"Al": [[10.038, 6.475, 9.538], [1.808, 1.472, 4.458], [7.353, 7.929, 4.682], [7.43, 0.261, 8.658], [2.677, 4.436, 1.246], [8.413, 4.948, 1.023], [0.295, 9.562, 9.04], [2.58, 2.617, 6.848], [4.041, 9.269, 5.556], [9.396, 5.703, 5.406], [9.859, 8.586, 3.673], [4.925, 0.849, 8.677], [9.314, 3.34, 3.501], [2.566, 1.789, 9.705], [0.739, 5.797, 2.699], [7.177, 3.376, 8.853], [5.752, 8.275, 0.165], [5.55, 5.042, 2.416], [2.388, 7.983, 0.347], [4.571, 7.634, 2.882], [3.45, 4.579, 4.275], [8.34, 9.821, 1.133], [2.002, 7.426, 5.035], [9.192, 8.141, 6.574]], "B": [[5.682, 4.181, 6.71], [7.749, 6.883, 8.883], [7.403, 7.324, 2.354], [6.164, 9.428, 6.648], [4.198, 5.931, 0.475], [1.538, 4.48, 8.099], [4.375, 0.337, 1.383], [3.444, 5.558, 6.599], [9.798, 2.782, 8.0], [7.95, 2.574, 1.218], [9.635, 2.798, 5.887], [3.891, 6.943, 8.566], [1.454, 9.862, 6.599], [4.605, 0.985, 3.703]], "O": [[7.689, 3.084, 3.946], [0.786, 8.01, 9.76], [5.865, 1.194, 4.193], [2.685, 6.271, 0.871], [2.22, 9.215, 1.578], [8.896, 7.447, 8.257], [1.336, 0.636, 9.487], [0.343, 7.045, 5.886], [9.391, 4.111, 6.135], [5.0, 6.915, 1.142], [9.422, 1.946, 6.952], [3.628, 0.572, 4.557], [3.555, 1.923, 8.153], [9.719, 5.028, 3.768], [6.097, 3.059, 6.016], [7.993, 6.714, 5.799], [4.324, 1.237, 2.399], [1.075, 9.807, 4.043], [8.565, 7.461, 3.142], [5.896, 8.697, 5.528], [2.73, 2.997, 5.089], [6.528, 1.779, 8.521], [3.555, 8.151, 4.25], [4.634, 4.862, 6.097], [8.957, 3.209, 8.92], [6.536, 7.356, 8.965], [4.451, 4.612, 1.082], [1.014, 3.155, 7.914], [0.021, 2.342, 4.685], [7.171, 3.526, 0.523], [4.25, 5.84, 9.253], [7.409, 9.543, 7.155], [3.698, 8.137, 9.286], [4.819, 9.222, 1.593], [9.819, 9.651, 2.088], [7.191, 5.792, 2.042], [2.369, 8.905, 6.242], [7.706, 1.28, 1.367], [3.646, 6.815, 7.241], [2.129, 3.312, 0.145], [8.836, 9.996, 9.589], [2.092, 4.605, 2.889], [1.732, 1.016, 6.31], [2.635, 5.774, 5.399], [8.281, 5.791, 9.608], [2.737, 4.455, 7.411], [4.394, 5.919, 3.394], [4.011, 0.872, 0.146], [5.182, 3.67, 3.57], [0.917, 5.506, 8.589], [9.044, 3.298, 1.746], [1.591, 1.547, 2.628], [7.406, 8.275, 1.203], [10.056, 5.773, 1.121], [4.97, 10.014, 7.085], [8.772, 9.024, 5.026], [6.046, 9.817, 9.523], [6.318, 7.698, 3.267], [6.283, 4.481, 7.868], [0.287, 9.425, 7.246], [1.043, 7.336, 3.457]], "Si": [[6.234, 2.761, 4.442], [1.24, 10.162, 2.415]]}}, "structure_relaxed_by_dft": {"cubic_cell_side_angstrom": 10.144, "positions_angstrom": {"Al": [[10.011, 6.472, 9.516], [1.801, 1.473, 4.457], [7.325, 7.906, 4.671], [7.427, 0.275, 8.643], [2.664, 4.428, 1.241], [8.402, 4.927, 1.016], [0.293, 9.544, 9.026], [2.58, 2.618, 6.833], [4.031, 9.245, 5.556], [9.364, 5.698, 5.399], [9.839, 8.56, 3.678], [4.918, 0.85, 8.674], [9.327, 3.329, 3.484], [2.559, 1.793, 9.681], [0.736, 5.79, 2.691], [7.162, 3.38, 8.854], [5.733, 8.257, 0.16], [5.541, 5.018, 2.398], [2.39, 7.976, 0.352], [4.557, 7.614, 2.872], [3.449, 4.568, 4.268], [8.316, 9.791, 1.133], [1.994, 7.42, 5.021], [9.146, 8.152, 6.569]], "B": [[5.687, 4.187, 6.693], [7.717, 6.865, 8.854], [7.391, 7.292, 2.346], [6.157, 9.4, 6.646], [4.2, 5.908, 0.462], [1.541, 4.481, 8.088], [4.357, 0.325, 1.385], [3.442, 5.555, 6.579], [9.781, 2.773, 8.002], [7.938, 2.554, 1.23], [9.604, 2.794, 5.885], [3.905, 6.939, 8.539], [1.444, 9.853, 6.592], [4.596, 0.986, 3.709]], "O": [[7.7, 3.057, 3.912], [0.788, 7.999, 9.747], [5.86, 1.186, 4.202], [2.684, 6.26, 0.863], [2.221, 9.219, 1.571], [8.875, 7.437, 8.244], [1.336, 0.639, 9.449], [0.32, 7.059, 5.846], [9.35, 4.108, 6.129], [5.011, 6.878, 1.136], [9.388, 1.94, 6.953], [3.615, 0.578, 4.563], [3.554, 1.923, 8.137], [9.706, 5.022, 3.766], [6.125, 3.074, 5.994], [7.957, 6.701, 5.799], [4.322, 1.226, 2.4], [1.067, 9.79, 4.043], [8.551, 7.433, 3.144], [5.881, 8.679, 5.518], [2.735, 2.995, 5.077], [6.518, 1.786, 8.504], [3.553, 8.135, 4.243], [4.633, 4.858, 6.068], [8.941, 3.196, 8.928], [6.501, 7.342, 8.931], [4.437, 4.579, 1.067], [1.014, 3.154, 7.887], [0.037, 2.344, 4.688], [7.15, 3.512, 0.541], [4.246, 5.822, 9.219], [7.41, 9.51, 7.152], [3.719, 8.127, 9.282], [4.8, 9.186, 1.592], [9.795, 9.618, 2.087], [7.183, 5.761, 2.047], [2.355, 8.891, 6.233], [7.69, 1.262, 1.385], [3.656, 6.823, 7.213], [2.11, 3.32, 0.123], [8.823, 9.981, 9.578], [2.081, 4.589, 2.881], [1.724, 1.028, 6.303], [2.621, 5.766, 5.384], [8.252, 5.774, 9.586], [2.743, 4.457, 7.398], [4.375, 5.895, 3.372], [3.995, 0.867, 0.146], [5.185, 3.653, 3.557], [0.905, 5.509, 8.559], [9.051, 3.283, 1.732], [1.568, 1.557, 2.624], [7.394, 8.243, 1.192], [10.035, 5.769, 1.115], [4.965, 9.987, 7.09], [8.732, 9.017, 5.009], [6.051, 9.806, 9.52], [6.3, 7.676, 3.256], [6.276, 4.483, 7.862], [0.271, 9.417, 7.236], [1.054, 7.327, 3.435]], "Si": [[6.247, 2.751, 4.424], [1.226, 0.004, 2.413]]}}, "run_times": ["melt and quench on the learned potential PET-MAD-S 1.6 (with VASP's single points, to correct its pressure), 6 runs (101 atoms): 4,392 to 6,359 s each on 4 vCPUs (AMD EPYC, Intel Xeon).", "r²SCAN+rVV10 relaxation in VASP, 6 runs (101 atoms): 301 to 539 s each on 16 vCPUs (AMD EPYC).", "r²SCAN response to a field in VASP, 4 runs (101 atoms): 494 to 2,013 s each on 16 vCPUs (AMD EPYC, Intel Xeon).", "r²SCAN+rVV10 force constants in VASP, 4 runs (101 atoms): 477 to 729 s each on 16 vCPUs (AMD EPYC, Intel Xeon).", "r²SCAN+rVV10 elastic constants in VASP, 5 runs (101 atoms): 563 to 882 s each on 16 vCPUs (AMD EPYC, Intel Xeon).", "HSE06 levels in VASP, 4 runs (101 atoms): 76 to 131 s each on 16 vCPUs (AMD EPYC, Intel Xeon).", "r²SCAN optical spectrum in VASP, 4 runs (101 atoms): 408 to 486 s each on 16 vCPUs (AMD EPYC).", "r²SCAN+rVV10 elastic constants in VASP, with no result: 688 s on 16 vCPUs (Intel Xeon)."]}